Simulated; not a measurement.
{"formula": "PdAu6Al", "space_group": "Amm2", "property": "electric field gradients and quadrupole couplings", "method": {"name": "r²SCAN", "program": "our DFT code", "known_error": "These runs use's own PAW data, which differ from the ground state's."}, "notes": ["The gradients are for atoms at rest. Vzz is the tensor's principal value of largest size. A coupling is the size of eQVzz/h, for the isotope's tabulated quadrupole moment Q (Stone, IAEA, INDC(NDS)-0833, 2021). A site's number counts its element's sites in the structure's order.", "Spin–orbit coupling is left out, which can move the gradients at and beside Au. In our tests it moved some heavy elements' by next to nothing, and Bi's in Bi₂Se₃ by over half."], "caution": "Some of these results are doubtful; see the notes after them.", "values": {"sites": {"Pd": {"Vzz_1e21_V_per_m2": -4.1, "asymmetry": 0.04, "isotope": "105Pd", "quadrupole_coupling_size_MHz": 65.4, "highest_NQR_line_MHz": 19.6}, "Au1": {"Vzz_1e21_V_per_m2": -9.31, "asymmetry": 0.17, "Vzz_axis": "along b", "isotope": "197Au", "quadrupole_coupling_size_MHz": 123, "highest_NQR_line_MHz": 61.9}, "Au2": {"Vzz_1e21_V_per_m2": 3.96, "asymmetry": 0.01, "Vzz_axis": "along a", "isotope": "197Au", "quadrupole_coupling_size_MHz": 52.4, "highest_NQR_line_MHz": 26.2}, "Au3": {"Vzz_1e21_V_per_m2": -9.53, "asymmetry": 0.16, "Vzz_axis": "at 79° to its shortest bond (to Al)", "isotope": "197Au", "quadrupole_coupling_size_MHz": 126, "highest_NQR_line_MHz": 63.3}, "Au4": {"Vzz_1e21_V_per_m2": 4.9, "asymmetry": 0.86, "Vzz_axis": "at 65° to its shortest bond (to Pd)", "isotope": "197Au", "quadrupole_coupling_size_MHz": 64.9, "highest_NQR_line_MHz": 36.2}, "Al": {"Vzz_1e21_V_per_m2": -0.64, "asymmetry": 0.95, "isotope": "27Al", "quadrupole_coupling_size_MHz": 2.28, "highest_NQR_line_MHz": 0.607}}}, "structure": {"cell": {"a": 3.745, "b": 8.466, "c": 8.479}, "sites": [["Pd", "2a", 0, 0, 0], ["Au", "2a", 0, 0, 0.4701], ["Au", "2b", 0.5, 0, 0.7371], ["Au", "4d", 0, 0.2401, 0.2353], ["Au", "4e", 0.5, 0.2477, 0.985], ["Al", "2b", 0.5, 0, 0.2146]], "relaxed_in": "r²SCAN", "starting_structure": "a calculated one from the Alexandria database"}, "ground_state": {"method": "r²SCAN", "program": "our DFT code", "energy_above_hull_meV_per_atom": 43, "magnetic_order": "none"}, "notes_on_the_results": {"notes": ["By Löwdin's projections in our DFT code, Au1's d orbitals hold 9.72 electrons, and dxy + dx²−y² − (dxz + dyz)/2 − dz² is −0.02, with z along the axis of Vzz; Au3's d orbitals hold 9.71 electrons, and dxy + dx²−y² − (dxz + dyz)/2 − dz² is −0.02, with z along the axis of Vzz; Au4's d orbitals hold 9.73 electrons, and dxy + dx²−y² − (dxz + dyz)/2 − dz² is +0.03, with z along the axis of Vzz. These counts move charge from anions to cations, so they compare only between sites with like neighbours, and to about 0.03 electron. A positive imbalance makes Vzz more positive, but uneven p orbitals, which aren't counted, often outweigh it.", "The gradient at Pd is what is left of large parts that cancel. In our repeats of gradients over 0.3 × 10²¹ V/m² that passed our other checks, our DFT code's and VASP's sizes differed by over a quarter at 3 of 36 sites of Pd.", "The gradient at Au1, Au2, Au3 and Au4 is less sure than the known error says. Those of linear gold(I) were 11 to 38% too small, and those of square-planar gold(III) up to 1.9 mm/s off, most of all where the measured one is near zero.", "At Pd and Al, a coarser mesh of k-points may change the gradient by up to a quarter, or by 0.04 × 10²¹ V/m² where it is small.", "Where the asymmetry is near 1, Vzz's sign and axis say little."]}, "run_times": {"this_property": ["Our DFT code, r²SCAN single point with electric field gradients (8 atoms, 2,940 k-points): 4.7 min on 4 vCPUs (Intel Xeon).", "Our DFT code, r²SCAN single point with electric field gradients on a coarser k-mesh as a check (8 atoms, 1,440 k-points): 1.8 min on 4 vCPUs (Intel Xeon).", "Our DFT code, r²SCAN single point (8 atoms, 640 k-points): 65 s on 4 vCPUs (AMD EPYC).", "Together these used 30 vCPU-minutes."]}}